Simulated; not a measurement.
{"title": "an adsorbed IrO taking O from the terrace, and leaving as IrO₂, on Ir(111) with 9 O on the cell's terrace", "sort": "a metal adatom's uptake of a ligand, and its desorption", "process": "chemical etching, by neutral molecules or atoms in a vacuum, with no ions, light or solvent", "equation": "*IrO + *O → IrO₂(g)", "notation": "A star marks an atom or group that is bound to the metal, and (g) one molecule in the gas. The adatom is written with every ligand that touches it, whether or not that also touches the terrace.", "surface": "Ir(111), with one Ir adatom as *IrO, and 9 further O on the terrace in each cell (8.8 per nm²). A learned potential relaxed 240 arrangements, and DFT 3 of the lowest that have just those ligands on the adatom, a further O near it and a whole terrace. The lowest that kept those ligands and the terrace in DFT began the search for paths. But the energies count from a form that r²SCAN+rVV10 puts about 0.38 eV lower. It came from a later check, which compared the minima that DFT had already met with any new ones that a learned potential proposed and DFT relaxed, with the further O at any distance. Another may be lower still.", "series": [{"series": "A metal's adatom takes a ligand from the terrace and desorbs (the element that it takes: O; the atoms of that element that it already has: 1; its other ligands, which are O atoms: 0; the atoms of that element on the cell's terrace: 9)", "what_changes": "the metal and its face", "here": "Ir on Ir(111)"}, {"series": "A metal's adatom takes a ligand from the terrace and desorbs (the metal and its face: Ir on Ir(111); the element that it takes: O; its other ligands, which are O atoms: 0; the atoms of that element on the cell's terrace: 9)", "what_changes": "the atoms of that element that it already has", "here": 1}, {"series": "A metal's adatom takes a ligand from the terrace and desorbs (the metal and its face: Ir on Ir(111); the element that it takes: O; the atoms of that element that it already has: 1; its other ligands, which are O atoms: 0)", "what_changes": "the atoms of that element on the cell's terrace", "here": 9}], "method": {"slab": "The slab was cut from the bulk crystal, with 4 atomic layers. The lowest 2 are held at the bulk's places. For this record DFT relaxed all but the 32 held atoms of the slab's 75 (Ir₆₅O₁₀), in a periodic cell of 10.84 by 10.84 Å at 120° (1.02 nm²) that is 22.5 Å high.", "dft": "Plane-wave PAW DFT, with a cutoff of 570 eV (around which the plane waves fade out), a 3×3 mesh of k-points shifted from Γ by 0.5 and 0.5 of a step, Gaussian smearing of 0.2 eV and a dipole correction. Each gas is one molecule in a box, at the same cutoff. Structures were converged on r²SCAN+rVV10's own forces, to 0.03 eV/Å unless a doubt says otherwise, by our optimiser, in which a learned potential only chooses the next point. Each energy is then a single point with a search for lower electronic states, magnetic ones included. The values in rev-vdW-DF2 and RPBE are such single points on r²SCAN+rVV10's structures, and not those methods' own minima or saddles. RPBE has no dispersion term, so can put a state that dispersion binds, as it does a large adsorbed molecule, far too high.", "search": "Paths were searched with the potential PET-MAD (PET-MAD-S 1.6, learned from r²SCAN without spin), with D3(BJ) added. From 8 choices of reacting atoms it relaxed 395 poses with the bonds half made, tried to climb from 13 of them to saddles, and drove the bonds from 40 other starts, and found 41 paths, repeats included. The choices were of these sorts: with O pulled along the terrace; with O pulled off the terrace. 8 of the lowest paths were then tried in DFT. The record gives the lowest, preferring those without side reactions. Each saddle has a negative curvature in DFT, and was followed down on both sides. A lower path, or another reaction altogether, may exist. Beside those counts, a second search from 49 new starts, with another learned potential, offered DFT three further paths. The path that is given came from it. The path leaves out a move of over 1 Å on the terrace. So a learned potential tried 84 hops, turns and uptakes, in search of a whole route, with any minima that the terrace's symmetry or an exchange of like atoms relates taken as one. DFT sized 2 routes, by a few steps of relaxation at new minima, and across the proposed modes of new saddles.", "zero_point_terms": "They are harmonic, from the vibrations of 13 atoms at and around the reacting bonds, with all the others held.", "warnings": "The optimiser's points go through the program's interface for dynamics, which can warn of a trajectory's energy whenever the search jumps to an unrelated structure. A real change of electronic state at a given structure shows against its single point, and is then listed as a doubt."}, "known_errors": ["This sort of step hasn't been checked against measurements. In a related check of 14 measured bonds of H, O, Cl and I atoms to metals, r²SCAN+rVV10 overbound by a mean 12% (28% in the four with a halogen), where RPBE erred by 5%.", "In 25 such steps whose site and path were searched again, from other seeds and harder, the barrier moved by a mean 0.09 eV (16%). It fell by 0.1 to 0.2 eV in four, and rose by 0.1 to 0.5 eV in six. ", "Energies are electronic ones, extrapolated to no smearing, with no zero-point, thermal or entropy terms and no spin–orbit coupling. They hold for this slab and coverage, and the slab's size wasn't varied for this case.", "The adatom stands for one that a step edge, an ion or earlier etching has supplied, and the cost of making it isn't included. Real metals often etch through a thicker reacted layer, or as dimers and trimers, which weren't calculated.", "In tests on other adsorbates, a slab of six planes bound them more strongly than this one, by a mean 0.11 eV in r²SCAN+rVV10 (5% for CO)."], "doubts": ["The leaving molecule has an open shell, for which semilocal DFT without spin–orbit coupling is less sure. That bears only on the energies to the gas.", "Some of these results are doubtful; see the notes after them."], "reacting_bonds": {"mechanism_searched": "The adatom binds one more O, which may also stay bound to the terrace. The path ends at the adsorbed IrO₂, if that has a minimum, and the desorption is then given only as an energy.", "bonds_to_form": ["Ir65–O67"], "bonds_free_to_break_or_stay": ["Ir54–O67", "Ir58–O67"]}, "outcome": "One saddle was found on the path. The step's largest rise is from the path's end to the products apart. The barrier counts from before a move of 1.5 Å to the path's start, whose own saddle wasn't located. At the path's end the new ligand is on 1 terrace atom.", "values": [{"quantity": "barrier", "definition": "The energy of the saddle less that of the surface before the step. The path itself starts 0.53 eV above the latter, and no saddle between those two was converged.", "eV": {"r²SCAN+rVV10": 0.73, "rev-vdW-DF2": 0.58, "RPBE": 0.54}, "agreement": "The slab's 2 methods with dispersion span 0.15 eV, or 21% of r²SCAN+rVV10's value.", "zero_point_term_to_add_eV": {"r²SCAN+rVV10": -0.03}}, {"quantity": "reverse barrier", "definition": "The energy of the saddle less that of the path's end.", "eV": {"r²SCAN+rVV10": 1.31, "rev-vdW-DF2": 1.24, "RPBE": 1.33}, "agreement": "The slab's 2 methods with dispersion span 0.07 eV, or 5% of r²SCAN+rVV10's value.", "zero_point_term_to_add_eV": {"r²SCAN+rVV10": -0.02}}, {"quantity": "largest rise", "definition": "Each method's own largest rise from one state to a later one, between the reactants and the products, among the states that it calculated. In r²SCAN+rVV10 it's from the path's end to the products apart.", "eV": {"r²SCAN+rVV10": 3.13, "rev-vdW-DF2": 2.65, "RPBE": 1.48}, "agreement": "The slab's 2 methods with dispersion span 0.48 eV, or 15% of r²SCAN+rVV10's value.", "zero_point_term_to_add_eV": {"r²SCAN+rVV10": -0.04}}, {"quantity": "reaction energy", "definition": "The energy of the products apart less that of the surface before the step. It's negative where the step releases energy. The surface after is the lowest of 4 relaxed forms.", "eV": {"r²SCAN+rVV10": 2.55, "rev-vdW-DF2": 1.99, "RPBE": 0.69}, "agreement": "The slab's 2 methods with dispersion agree on the sign, and span 0.56 eV, or 22% of r²SCAN+rVV10's value. RPBE, without dispersion, has the same sign as r²SCAN+rVV10.", "zero_point_term_to_add_eV": {"r²SCAN+rVV10": -0.05}}, {"quantity": "reaction energy before anything leaves", "definition": "The energy of the path's end less that of the surface before the step. The path's end may not be the adsorbed product's lowest form.", "eV": {"r²SCAN+rVV10": -0.58, "rev-vdW-DF2": -0.66, "RPBE": -0.8}, "agreement": "The slab's 2 methods with dispersion agree on the sign, and span 0.08 eV, or 14% of r²SCAN+rVV10's value. RPBE, without dispersion, has the same sign as r²SCAN+rVV10.", "zero_point_term_to_add_eV": {"r²SCAN+rVV10": -0.01}}, {"quantity": "desorption energy of what leaves", "definition": "The energy of the products apart less that of the path's end. It includes the surface's relaxation afterwards, and no barrier to it was searched for. The path's end may not be the adsorbed product's lowest form.", "eV": {"r²SCAN+rVV10": 3.13, "rev-vdW-DF2": 2.65, "RPBE": 1.48}, "agreement": "The slab's 2 methods with dispersion agree on the sign, and span 0.48 eV, or 15% of r²SCAN+rVV10's value. RPBE, without dispersion, has the same sign as r²SCAN+rVV10.", "zero_point_term_to_add_eV": {"r²SCAN+rVV10": -0.04}}, {"quantity": "reaction energy to the lowest adsorbed product found", "definition": "The energy of the lowest adsorbed product found, less that of the surface before the step. It came from a later check, which compared the minima that DFT had already met with any new ones that a learned potential proposed and DFT relaxed. No path to it is given. In it the adatom is on 3 terrace atoms, and has O at 1.69 Å (clear of the terrace) and O at 1.81 Å (on 1 terrace atom).", "eV": {"r²SCAN+rVV10": -0.77, "rev-vdW-DF2": -0.88, "RPBE": -1.02}, "agreement": "The slab's 2 methods with dispersion agree on the sign, and span 0.11 eV, or 14% of r²SCAN+rVV10's value. RPBE, without dispersion, has the same sign as r²SCAN+rVV10."}, {"quantity": "desorption energy from the lowest adsorbed product found", "definition": "The energy of the products apart less that of this adsorbed product. No barrier to it was searched for.", "eV": {"r²SCAN+rVV10": 3.32, "rev-vdW-DF2": 2.86, "RPBE": 1.71}, "agreement": "The slab's 2 methods with dispersion agree on the sign, and span 0.46 eV, or 14% of r²SCAN+rVV10's value. RPBE, without dispersion, has the same sign as r²SCAN+rVV10."}], "rate_constants": {"about": "log₁₀ of rates in s⁻¹ over one saddle at one site, by harmonic transition-state theory. Each takes its method's energies, and r²SCAN+rVV10's quantum vibrations of the atoms that the zero-point terms cover, with those under 50 cm⁻¹ raised to that. The spread is that of the methods with dispersion. It isn't the whole error, since tunnelling, other paths, anharmonic motion and the other atoms' entropy are left out. None is given where a barrier is too low for the theory, or from a molecule that the method binds by under 3kT. They haven't been checked against measurements, and aren't rates of growth or etching.", "tables": [{"of": "From the surface before the step over the saddle. The products lie above this saddle, so the whole step can be far slower.", "rates": [{"celsius": 25, "log10_per_second": {"r²SCAN+rVV10": 0.9, "rev-vdW-DF2": 3.4, "RPBE": 4.2}, "spread_in_decades": 2.5}, {"celsius": 250, "log10_per_second": {"r²SCAN+rVV10": 6.1, "rev-vdW-DF2": 7.6, "RPBE": 8.0}, "spread_in_decades": 1.5}, {"celsius": 600, "log10_per_second": {"r²SCAN+rVV10": 8.9, "rev-vdW-DF2": 9.8, "RPBE": 10.1}, "spread_in_decades": 0.9}]}, {"of": "Backwards from the path's end over the saddle.", "rates": [{"celsius": 25, "log10_per_second": {"r²SCAN+rVV10": -9.4, "rev-vdW-DF2": -8.2, "RPBE": -9.7}, "spread_in_decades": 1.2}, {"celsius": 250, "log10_per_second": {"r²SCAN+rVV10": 0.1, "rev-vdW-DF2": 0.8, "RPBE": -0.1}, "spread_in_decades": 0.7}, {"celsius": 600, "log10_per_second": {"r²SCAN+rVV10": 5.2, "rev-vdW-DF2": 5.6, "RPBE": 5.0}, "spread_in_decades": 0.4}]}]}, "notes": ["In the surface after the step the other adsorbed O atoms are in the lowest arrangement that was relaxed for this record, so the energies to the gas include their rearranging."], "states": {"about": "All of these are r²SCAN+rVV10's, unless a key names another method. An atom's number is its place in the cell, and a bonded neighbour is any atom within about 1.3 times the sum of the covalent radii, which at a saddle can be a mere contact. Energies count from the surface before the step, with any arriving gas far away. An imaginary wavenumber is from DFT's curvature along a direction that the optimiser's model gave, so its size is a lower limit. Atoms' moments are Hirshfeld's. Where a molecule has no bound empty level, its LUMO is a state of its box. A d band's centre is taken from 10 eV below the Fermi level to 5 eV above. The dipole is the whole cell's, and is positive where its positive end is on top.", "in_order": [{"state": "the surface before the step", "is": "a minimum", "energy_eV": 0.0, "lengths_Å": {"Ir65–O67": 4.13, "Ir54–O67": 2.0, "Ir58–O67": 4.29}, "bonded_neighbours_Å": {"Ir54": "O67 2.00, O73 2.02, 9 Ir at 2.63 to 2.84", "Ir58": "O72 2.00, O74 2.01, 9 Ir at 2.63 to 2.84", "Ir65": "O66 1.69, Ir56 2.48, Ir53 2.48, Ir52 2.48", "O67": "Ir54 2.00, Ir49 2.02, Ir50 2.05"}, "bader_charges_e": {"Ir54": 0.52, "Ir58": 0.52, "Ir65": 0.67, "O67": -0.77}, "work_function_eV": 6.47, "d_band_centres_from_the_fermi_level_eV": {"Ir54": -2.87, "Ir58": -2.86, "Ir65": -2.45}, "dipole_e_Å": -0.48}, {"state": "the path's start", "is": "a minimum", "energy_eV": 0.53, "lengths_Å": {"Ir65–O67": 3.0, "Ir54–O67": 2.05, "Ir58–O67": 3.41}, "other_bonds_since_the_reactants": "Ir53–O67 formed, and Ir50–O67 parted"}, {"state": "the saddle", "is": "a saddle", "energy_eV": 0.73, "lengths_Å": {"Ir65–O67": 2.51, "Ir54–O67": 2.43, "Ir58–O67": 3.57}, "angles_deg": {"Ir54–O67–Ir65": 140, "Ir58–O67–Ir65": 98}, "imaginary_wavenumber_per_cm": 248, "bonded_neighbours_Å": {"Ir54": "O73 2.01, 9 Ir at 2.56 to 2.81", "Ir58": "O72 2.00, O74 2.00, 9 Ir at 2.64 to 2.82", "Ir65": "O66 1.69, Ir56 2.45, Ir52 2.47, Ir53 2.58", "O67": "Ir53 2.02, Ir49 2.04"}, "bader_charges_e": {"Ir54": 0.36, "Ir58": 0.52, "Ir65": 0.79, "O67": -0.75}, "work_function_eV": 6.45, "dipole_e_Å": -0.47, "other_bonds_since_the_reactants": "Ir53–O67 formed, and Ir50–O67 parted"}, {"state": "the path's end", "is": "a minimum", "energy_eV": -0.58, "lengths_Å": {"Ir65–O67": 1.81, "Ir54–O67": 3.44, "Ir58–O67": 3.42}, "bonded_neighbours_Å": {"Ir54": "O73 2.00, 9 Ir at 2.58 to 2.80", "Ir58": "O72 2.00, O74 2.01, 9 Ir at 2.66 to 2.83", "Ir65": "O66 1.69, O67 1.81, Ir52 2.54, Ir56 2.54, Ir53 2.85", "O67": "Ir65 1.81, Ir53 2.05"}, "bader_charges_e": {"Ir54": 0.28, "Ir58": 0.51, "Ir65": 1.11, "O67": -0.77}, "moments_muB": {"cell": 0.68, "Ir54": -0.01, "Ir58": 0.0, "Ir65": 0.3, "O67": 0.14}, "work_function_eV": 6.27, "dipole_e_Å": -0.37, "other_bonds_since_the_reactants": "Ir53–O67 formed, and Ir49–O67 and Ir50–O67 parted"}, {"state": "the surface after the step", "is": "a minimum", "bonded_neighbours_Å": {"Ir54": "O72 2.03, O71 2.03, 9 Ir at 2.63 to 2.87", "Ir58": "O69 2.00, 9 Ir at 2.63 to 2.80"}, "bader_charges_e": {"Ir54": 0.51, "Ir58": 0.24}, "work_function_eV": 6.12, "dipole_e_Å": -0.28}, {"state": "the leaving gas", "is": "a molecule of IrO₂", "lengths_Å": {"Ir65–O67": 1.68}, "bonded_neighbours_Å": {"Ir65": "O67 1.68, O66 1.68", "O67": "Ir65 1.68"}, "bader_charges_e": {"Ir65": 1.34, "O67": -0.67}, "moments_muB": {"molecule": 1.0, "Ir65": 0.83}, "homo_lumo_gap_eV": {"r²SCAN+rVV10": 1.33}}]}, "structures": {"about": "Positions in Å of the reacting groups and the atoms that hold them, with the vacuum along +z. The minima and saddles are r²SCAN+rVV10's. The slab is periodic in its plane, so two bonded atoms may be printed a cell apart.", "the path's start": "Ir49 0.05 6.32 12.64; Ir52 1.33 3.88 12.61; Ir53 2.70 6.26 12.68; Ir54 1.36 8.53 12.62; Ir56 4.11 3.89 12.59; Ir58 4.09 8.55 12.66; Ir65 2.73 4.43 14.54; O66 2.78 4.30 16.22; O67 1.36 7.04 14.03", "the saddle": "Ir49 0.07 6.34 12.67; Ir52 1.33 3.90 12.59; Ir53 2.70 6.30 12.62; Ir54 1.36 8.56 12.60; Ir56 4.09 3.90 12.61; Ir58 4.08 8.56 12.66; Ir65 2.71 4.56 14.53; O66 2.78 4.30 16.20; O67 1.43 6.69 14.14", "the path's end": "Ir49 0.03 6.32 12.58; Ir52 1.37 3.94 12.60; Ir53 2.67 6.31 12.62; Ir54 1.33 8.55 12.61; Ir56 4.06 3.93 12.60; Ir58 4.05 8.58 12.67; Ir65 2.71 4.36 14.71; O66 2.73 3.17 15.91; O67 2.70 6.17 14.67"}, "notes_on_the_results": {"doubts": ["The single point of the lowest adsorbed product has a force of 0.23 eV/Å, where the run that made its structure had 0.01. That run had no spin, and the single point has moments.", "The program warned of the electronic state or energy of the surface before the step (unconfirmed nonmagnetic state).", "The single point of the path's end has a force of 0.21 eV/Å, where the run that made its structure had 0.01. That run had no spin, and the single point has moments."]}, "run_times": ["search for an adatom's site with the learned potential PET-MAD and D3(BJ), 2 runs (75 atoms): 672 to 779 s each on 16 vCPUs (AMD EPYC).", "r²SCAN+rVV10 relaxation, with the learned potential PET-MAD choosing the steps, 13 runs (72 to 75 atoms): 194 to 1,710 s each on 16 vCPUs (AMD EPYC, AMD EPYC 9755, Intel Xeon, Intel Xeon 6975P-C).", "r²SCAN+rVV10 single point, with a search for lower electronic states, 16 runs (72 to 75 atoms): 1,073 to 5,252 s each on 16 vCPUs (AMD EPYC, AMD EPYC 9755, Intel Xeon).", "r²SCAN+rVV10 relaxations of a molecule in the DFT code, from several shapes and spins (3 atoms): 1,554 s on 8 vCPUs (AMD EPYC).", "starts for a second search with the learned potential PET-MAD and D3(BJ), 2 runs (75 atoms): 234 to 251 s each on 8 vCPUs (AMD EPYC, Intel Xeon).", "searches for saddles and their ends with a learned potential, and not DFT, 7 runs (75 atoms): 11 to 122 s each on one shared H100.", "single points on a second search's paths with the learned potential PET-MAD and D3(BJ), 2 runs (75 atoms): 50 to 129 s each on 4 vCPUs (AMD EPYC, Intel Xeon).", "search for the step's paths with the learned potential PET-MAD and D3(BJ), 2 runs (75 atoms): 944 to 1,515 s each on 16 vCPUs (AMD EPYC).", "r²SCAN+rVV10 search for saddles and their ends in the DFT code, with the learned potential PET-MAD choosing the steps (75 atoms): 3,406 s on 16 vCPUs (AMD EPYC).", "relaxations with the learned potential PET-MAD and D3(BJ) (72 atoms): 273 s on 8 vCPUs (Intel Xeon).", "r²SCAN+rVV10 relaxation of a molecule in the DFT code, with the learned potential PET-MAD choosing the steps, 2 runs (3 atoms): 68 to 92 s each on 8 vCPUs (AMD EPYC, Intel Xeon).", "r²SCAN+rVV10 single point of a molecule in the DFT code, with a search for lower electronic states, 2 runs (3 atoms): 40 to 47 s each on 8 vCPUs (AMD EPYC).", "rev-vdW-DF2 single point of a molecule in the DFT code, with a search for lower electronic states (3 atoms): 36 s on 8 vCPUs (AMD EPYC).", "RPBE single point of a molecule in the DFT code, with a search for lower electronic states (3 atoms): 28 s on 8 vCPUs (Intel Xeon).", "rev-vdW-DF2 single point, with a search for lower electronic states, 2 runs (75 atoms): 593 to 657 s each on 16 vCPUs (AMD EPYC 9755).", "RPBE single point, with a search for lower electronic states, 2 runs (75 atoms): 595 to 642 s each on 16 vCPUs (AMD EPYC 9755, Intel Xeon 6975P-C).", "rev-vdW-DF2 single points on 3 structures in the DFT code, with a search for lower electronic states (75 atoms): 1,625 s on 16 vCPUs (AMD EPYC 9755).", "RPBE single points on 3 structures in the DFT code, with a search for lower electronic states (75 atoms): 1,739 s on 16 vCPUs (AMD EPYC 9755).", "r²SCAN+rVV10 force constants by finite differences in the DFT code, 4 runs (72 to 75 atoms): 2,935 to 6,019 s each on 16 vCPUs (AMD EPYC, AMD EPYC 9755, Intel Xeon).", "r²SCAN+rVV10 force constants by finite differences in the DFT code (3 atoms): 266 s on 8 vCPUs (Intel Xeon).", "relaxations with a learned potential, and not DFT (75 atoms): 1 s on one shared H100.", "r²SCAN+rVV10 rough relaxation of a proposed saddle across its mode in the DFT code, with the learned potential PET-MAD choosing the steps, 2 runs (75 atoms): 241 to 359 s each on 16 vCPUs (AMD EPYC 9755)."]}